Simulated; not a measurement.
{"formula": "Sc3MnFe8", "space_group": "R3m", "property": "magnetocrystalline anisotropy and orbital moments", "method": {"name": "r²SCAN with spin–orbit coupling, in the projected form, by second variation, summed by tetrahedra, without the spins' canting", "program": "dft", "known_error": "On 20 ferromagnetic metals in our tests, given their measured structures and orders, it had the measured easy direction for 16 and the anisotropy constant within a factor of two for 10, but another order can reverse its sign. r²SCAN has no unique form for spins that can tilt. On 60 random magnets with small cells, in the DFT code but with smearing, older PAW data and coarser k-meshes, the spin–orbit part in its multicollinear form, which we trust less, differed from the projected form's by a median of 21%, and had the other sign for 6."}, "notes": ["The anisotropy is for 0 K, and includes the dipolar energy. We haven't tested the orbital moments against measurements.", "An element's sites are numbered as they come in the structure.", "The remaining notes are on the crystal's structure and ground state.", "r²SCAN puts the magnetic metals Cr, Fe and Co too low in energy beside many of their compounds, so one that has been made can seem unstable, most of all where that element is among its competing phases.", "r²SCAN can give a metal moments that are too large, or that the real one lacks, and can choose the wrong order."], "structure": {"cell": {"a": 4.944, "c": 24.25}, "sites": [["Sc", "3a", 0, 0, 0], ["Sc", "3a", 0, 0, 0.1272], ["Sc", "3a", 0, 0, 0.5056], ["Mn", "3a", 0, 0, 0.6284], ["Fe", "3a", 0, 0, 0.3149], ["Fe", "3a", 0, 0, 0.8151], ["Fe", "9b", 0.1675, 0.8325, 0.3974], ["Fe", "9b", 0.1663, 0.8337, 0.8992]], "relaxed_in": "r²SCAN", "starting_structure": "a calculated one from the Alexandria database"}, "values": {"anisotropy_constant_MJ_per_m3": -0.11, "anisotropy_energy_meV_per_magnetic_atom": -0.013, "easy_plane_at_right_angles_to": "c", "direction_is_clear_of_the_k_point_error": true, "field_that_turns_it_out_of_the_plane_T": 0.2, "spin_magnetisation_T": 1.34, "orbital_moments_μB": {"spins along c": {"Sc2": -0.001, "Mn": 0.003, "Fe1": 0.04, "Fe2": 0.038, "Fe3": 0.043, "Fe4": 0.042}, "spins along a": {"Sc2": -0.002, "Mn": 0.003, "Fe1": 0.042, "Fe2": 0.044, "Fe3": 0.04, "Fe4": 0.041}}}, "ground_state": {"method": "r²SCAN", "program": "dft", "energy_above_hull_meV_per_atom": 37, "magnetic_order": "ferrimagnetic"}, "notes_on_the_results": {"notes": ["Spin–orbit coupling is added to the collinear state by second variation. In r²SCAN the spin moments within atomic spheres are Sc1 −0.60, Sc2 −0.71, Sc3 −0.62, Mn 3.81, Fe1 2.58, Fe2 2.53, Fe3 2.53, Fe4 2.56 μB. The magnetic atoms are taken to be those of Mn, Fe1, Fe2, Fe3 and Fe4.", "The spins lie in the plane at right angles to c. Along c they cost 0.0125 meV per magnetic atom more, so K = −0.106 MJ/m³, to within about 0.017 from the k-points and how they are summed.", "In meV per magnetic atom, the energy along a less that along c is made of −0.0038 from spin–orbit coupling in second variation with smearing, −0.0041 from removing the smearing and −0.0047 from the dipolar fields between the atoms (without a sample's shape). Half the change in each element's spin–orbit energy is Sc −0.0002, Mn −0.0008, Fe −0.0028. That splits what two elements cause together equally between them, and would add up to the first part if second order were exact. The shares leave out what removing the smearing adds, so they are at best a rough guide to which element causes the anisotropy.", "Orbital moments are means over a site's atoms, projected on orthogonalised (Löwdin) atomic orbitals, in second variation, and positive where parallel to the atom's spin.", "As a magnet it has no easy axis, and so no magnetic hardness.", "The dipolar part is summed over the spin density of the run without spin–orbit coupling. It leaves out each atom's field on itself, taking an atom to be all the points that lie nearest to it. With touching spheres as the atoms, it would be −0.0045 meV per magnetic atom, in place of −0.0047.", "In its projected form, r²SCAN sees the spin density only along the direction that is being tested, so a tilt of the spins away from that direction has no exchange field. Symmetry lets the spins cant when they lie along some of these directions. The projected form leaves out the energy of that canting, which can exceed the whole anisotropy, and reverse its sign.", "The finest k-mesh has 2,048 points. The directions' energies are summed on it by tetrahedra, which have no smearing but converge more slowly with the k-mesh. The density, the spin and orbital moments and the elements' shares have a Gaussian smearing of 0.1 eV. The PAW data and the cutoff, of 561 eV, are the defaults of the DFT code."]}, "run_times": {"this_property": ["r²SCAN single point (12 atoms, 256 k-points, spin-polarised): 38 s on 4 vCPUs (Intel Xeon).", "NumPy and SciPy, dipolar sum over the spin density: 6 s on 4 vCPUs (Intel Xeon).", "r²SCAN single point with force-theorem magnetic anisotropy, continued from the converged state (12 atoms, 256 k-points, 2,048-point k-mesh for the non-self-consistent bands, spin-polarised): 6.6 min on 4 vCPUs (Intel Xeon).", "Together these used 29 vCPU-minutes."]}}